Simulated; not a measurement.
{"formula": "Ba8Ti3Nb4O24", "space_group": "P3m1", "property": "Bader charges", "method": {"name": "r²SCAN, with Bader's analysis of the density", "program": "our DFT code", "known_error": "In our tests on over 100 crystals, our DFT code's and VASP's mean charges of an element differed by 0.01 e in the median, and by about 0.3 e at most, in perchlorates, where our DFT code's match a calculation with all the electrons."}, "notes": ["Sites are numbered by element in the order of the structure's list, and are given only where an element's atoms differ by 0.05 e or more.", "A Bader charge is not an oxidation state: in a salt it's usually smaller, and in an alloy it also counts how the atoms share the space.", "Our own script averages the atoms' charges, and gives any maximum of the density on a bond between two like atoms of a non-metal or metalloid to those atoms.", "The remaining notes are on the crystal's structure and ground state.", "The gap in r²SCAN is typically 20 to 30% too narrow, by our tests."], "structure": {"cell": {"a": 5.78, "c": 19.007}, "sites": [["Ba", "1a", 0, 0, 0], ["Ba", "1a", 0, 0, 0.2274], ["Ba", "1a", 0, 0, 0.5985], ["Ba", "1b", "1/3", "2/3", 0.0988], ["Ba", "1b", "1/3", "2/3", 0.4857], ["Ba", "1b", "1/3", "2/3", 0.7122], ["Ba", "1c", "2/3", "1/3", 0.3537], ["Ba", "1c", "2/3", "1/3", 0.8611], ["Ti", "1a", 0, 0, 0.4162], ["Ti", "1c", "2/3", "1/3", 0.531], ["Ti", "1c", "2/3", "1/3", 0.6717], ["Nb", "1a", 0, 0, 0.79], ["Nb", "1b", "1/3", "2/3", 0.2929], ["Nb", "1b", "1/3", "2/3", 0.9177], ["Nb", "1c", "2/3", "1/3", 0.1583], ["O", "3d", 0.1661, 0.8339, 0.3559], ["O", "3d", 0.1647, 0.8353, 0.841], ["O", "3d", 0.4918, 0.5082, 0.9666], ["O", "3d", 0.4964, 0.5036, 0.2356], ["O", "3d", 0.5188, 0.4812, 0.5985], ["O", "3d", 0.831, 0.169, 0.1146], ["O", "3d", 0.8336, 0.1664, 0.7221], ["O", "3d", 0.8356, 0.1644, 0.4744]], "relaxed_in": "r²SCAN", "starting_structure": "a calculated one from the Materials Project"}, "values": {"mean_charges_e": {"Ba": 1.6, "Ti": 2.3, "Nb": 2.78, "O": -1.29}, "charges_of_unlike_sites_e": {"Ba1": 1.65, "Ba2": 1.59, "Ba3": 1.59, "Ba4": 1.61, "Ba5": 1.6, "Ba6": 1.61, "Ba7": 1.58, "Ba8": 1.6, "Ti1": 2.34, "Ti2": 2.29, "Ti3": 2.29, "Nb1": 2.83, "Nb2": 2.82, "Nb3": 2.72, "Nb4": 2.75, "O1": -1.31, "O2": -1.29, "O3": -1.22, "O4": -1.32, "O5": -1.3, "O6": -1.23, "O7": -1.32, "O8": -1.31}, "mean_basin_volumes_Å3": {"Ba": 21.8, "Ti": 6.9, "Nb": 9.1, "O": 13.3}}, "ground_state": {"method": "r²SCAN", "program": "our DFT code", "energy_above_hull_meV_per_atom": 20, "magnetic_order": "none"}, "run_times": {"this_property": ["Our DFT code, r²SCAN single point with Bader charges (39 atoms, 98 k-points): 26 s on 16 vCPUs (AMD EPYC)."]}}